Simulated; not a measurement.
{"material": "amorphous SiO₂/largely crystalline HfO₂ with an oxide layer of 75% Lu and 25% Ga", "family": "dipole layers between amorphous silica and largely crystalline hafnia", "design": {"dopant": "Ga", "codopant": "Lu", "share": 75}, "added_cations_1e14_per_cm2": {"Ga": 1.81, "Lu": 5.44}, "method": "Learned potentials made this structure. NEP89 quenched the two films, and PET-MAD relaxed them, and then, with every mass set to 25 u, melted the middle of the stack at 5000 K, held it at 3200 K for 4.5 ps, cooled it to 1400 K in 9 ps and then to 100 K, and relaxed it. r²SCAN at 500 eV (PAW, Γ point, dipole correction) then relaxed it for up to 12 steps, towards 0.12 eV/Å. Atoms tagged 0 stayed where the potentials put them, and those tagged 2 moved as one body. The undoped stacks' and crystalline oxides' values were calculated beforehand in the DFT code, with the same PAW files. A threshold shift is the vacuum step of a blank, which is the same stack with a layer of HfO₂, less this stack's.", "check_against_measurements": "This method missed its check: for six elements, differences between mean shifts were 0.32 V off, where 0.25 was allowed and predicting no change gives 0.44. That supports a large change's direction, and not its size. The other quantities are unchecked. No measured shift was compared for Ga. No measured shift was compared for Lu.", "limits": "There is no silicon channel, gate metal or fixed charge, and the layer was put at the interface by hand. The potentials have no explicit long-range electrostatics. PET-MAD's energies favour large dipoles more than r²SCAN's do, so it probably exaggerates differences between layers. The slab's free faces can set its gap. The melt's height is fixed by an assumed volume for each oxide, which the added thickness mostly repeats.", "note": "This is one small glass. Its step scatters from glass to glass by 0.6 to 1.2 V, depending on the layer, so only the mean of many is a prediction. A state's shares are as the DFT code divides it among the atoms, and another division would give other shares.", "zero_of_the_shifts": "The blank only adds HfO₂ to HfO₂, which should shift nothing, yet its vacuum step lies 0.26 ± 0.05 V from that of the stack with no layer, for an unknown cause. So the zero of these shifts is unsure by about that much, and those from the blank were mostly more negative than the measured ones. This layer's mean shift is negative from the blank and positive from the stack with no layer, so the calculation doesn't show which way it moves a threshold.", "threshold_shift_of_all_cells_V": {"mean": -0.138, "standard_error": 0.07, "cells": 128, "mean_from_the_stack_with_no_layer": 0.127}, "r2SCAN": {"vacuum_step_hafnia_less_silica_eV": -1.239, "slab_gap_eV": 4.283, "highest_filled_state_shares": {"O": 0.93, "Si": 0.0, "Hf": 0.04, "Lu": 0.03, "Ga": 0.0}, "lowest_empty_state_shares": {"O": 0.44, "Si": 0.0, "Hf": 0.53, "Lu": 0.02, "Ga": 0.01}, "threshold_shift_V": -0.353, "largest_force_left_eV_per_angstrom": 0.871, "dopants": {"Ga": {"effective_coordination_number": 3.94, "oxygen_bond_angstrom": 1.846, "share_of_its_oxygens_on_Si": 0.25, "share_of_its_oxygens_on_Hf": 0.75}, "Lu": {"effective_coordination_number": 5.09, "oxygen_bond_angstrom": 2.204, "share_of_its_oxygens_on_Si": 0.44, "share_of_its_oxygens_on_Hf": 0.67}}, "Si_O_Si_bridges": 41, "oxygens_on_one_Si": 14, "O_O_bonds": 0}, "structure_from_the_learned_potentials": {"cell_angstrom": [10.5, 10.5, 29.0], "elements": "O O O Si O Si O Si O O O Si Si O Si O Si O O Si O O O Si Si O O O Si Si O Si O Si O Si O Si O Si O O Si O Si O O O O Si O O O O O O O O O O Si O Si O Si O O O O O Si O O O O O Hf O Hf Hf Hf Hf O O O O Hf O O Hf O O Hf O O Hf O O Hf O O O Hf O O O O Hf O Hf Hf O O O Hf O Hf O Hf O Hf O O Hf O O O O O O O O O O Hf Hf O Hf O Hf O O Hf O Lu Ga O O Lu Lu O Lu O O Ga O O O Lu O O O O Lu", "tags": "00010110010111000001011011011100011010101001101101001010110000110101000111112111221121212222221222112111212122122211121211122221211211212212211211111111111111111111", "positions_angstrom": [[5.747, 2.725, 7.69], [1.735, 3.892, 5.722], [0.318, 4.396, 7.868], [6.236, 2.992, 9.199], [6.294, 5.914, 7.55], [3.435, 3.589, 10.724], [2.284, 4.343, 9.825], [0.259, 4.372, 6.241], [9.318, 0.576, 5.46], [8.954, 6.469, 12.193], [5.131, 6.697, 5.454], [0.125, 9.498, 11.804], [0.821, 4.873, 9.329], [0.402, 2.594, 12.162], [8.843, 1.992, 6.12], [10.344, 5.91, 5.838], [7.461, 5.685, 8.652], [9.013, 8.357, 6.1], [1.593, 8.544, 7.824], [5.371, 8.676, 11.963], [6.5, 4.325, 5.499], [5.231, 8.931, 10.318], [9.128, 10.053, 11.984], [5.953, 2.95, 6.101], [1.36, 8.052, 9.357], [4.838, 0.82, 17.844], [3.918, 0.04, 8.687], [10.172, 4.187, 10.286], [10.162, 6.788, 13.23], [4.114, 8.917, 9.116], [9.634, 3.344, 5.63], [9.035, 6.769, 6.302], [1.346, 0.962, 8.492], [1.785, 1.668, 12.257], [4.226, 1.838, 15.489], [6.416, 5.857, 5.921], [0.376, 8.983, 10.251], [2.049, 9.017, 6.341], [6.717, 1.657, 9.917], [10.226, 0.905, 8.523], [7.371, 6.583, 9.976], [4.352, 7.884, 7.793], [3.193, 3.701, 6.45], [0.877, 6.497, 9.447], [7.444, 6.521, 11.586], [0.735, 9.336, 5.484], [2.86, 8.258, 9.944], [2.835, 2.075, 11.066], [9.304, 1.963, 7.689], [5.01, 0.631, 16.265], [8.743, 6.346, 7.875], [9.842, 10.011, 7.796], [0.77, 5.588, 13.212], [4.4, 3.028, 5.537], [6.79, 7.869, 12.151], [3.531, 5.275, 6.931], [4.883, 3.562, 9.984], [0.567, 2.778, 18.022], [7.236, 1.981, 5.785], [2.794, 10.474, 6.449], [9.833, 9.723, 6.196], [7.792, 6.409, 5.347], [9.79, 2.779, 10.97], [8.39, 2.744, 11.809], [3.943, 6.858, 6.557], [9.828, 1.419, 10.048], [7.516, 4.09, 8.969], [3.582, 4.303, 12.19], [2.828, 7.73, 5.744], [3.059, 2.506, 7.572], [2.815, 0.906, 7.802], [4.194, 7.861, 12.709], [2.232, 2.812, 20.09], [0.087, 7.744, 17.611], [7.7, 7.062, 17.704], [2.319, 7.738, 19.954], [0.527, 5.546, 23.223], [3.631, 3.313, 17.984], [7.529, 6.373, 19.605], [0.717, 1.343, 19.517], [2.278, 8.211, 22.118], [7.526, 5.547, 23.223], [4.88, 9.534, 15.791], [5.518, 5.556, 19.81], [7.528, 6.799, 21.639], [8.482, 4.405, 14.325], [9.276, 8.21, 22.121], [5.762, 2.511, 19.854], [7.525, 4.075, 21.835], [5.773, 2.959, 22.125], [0.526, 9.326, 21.835], [9.275, 4.399, 23.65], [7.528, 0.295, 23.229], [7.524, 1.548, 21.647], [9.26, 2.52, 19.992], [0.526, 0.294, 23.229], [5.781, 9.648, 23.651], [2.276, 4.397, 23.653], [0.767, 6.366, 16.257], [7.474, 4.53, 18.813], [7.529, 9.328, 21.832], [6.571, 0.886, 15.706], [7.635, 2.622, 15.632], [1.445, 5.61, 18.137], [5.771, 1.591, 23.602], [9.57, 5.473, 19.674], [2.274, 6.839, 23.591], [0.495, 6.936, 19.452], [5.776, 6.842, 23.593], [4.025, 5.547, 23.221], [7.884, 6.07, 15.886], [4.023, 4.074, 21.833], [9.274, 9.646, 23.653], [9.278, 1.589, 23.602], [8.835, 9.103, 18.013], [9.198, 7.982, 19.922], [4.176, 3.249, 14.086], [2.274, 1.587, 23.604], [9.355, 3.939, 18.398], [5.774, 4.401, 23.647], [3.821, 1.722, 19.391], [5.863, 8.076, 19.991], [5.918, 10.082, 12.658], [2.274, 2.956, 22.128], [0.526, 6.798, 21.638], [4.027, 6.799, 21.638], [2.279, 9.645, 23.648], [6.675, 4.475, 16.216], [9.279, 6.84, 23.595], [8.426, 9.253, 16.119], [8.02, 2.397, 17.613], [0.526, 1.547, 21.646], [2.401, 0.354, 19.302], [1.292, 0.127, 12.154], [9.274, 2.959, 22.127], [4.269, 7.082, 19.537], [4.023, 1.548, 21.646], [5.779, 8.211, 22.119], [9.55, 5.056, 16.707], [4.028, 0.294, 23.228], [4.031, 9.327, 21.835], [4.399, 6.452, 17.616], [7.498, 1.52, 19.412], [0.526, 4.074, 21.836], [2.902, 6.212, 13.218], [7.408, 3.936, 12.923], [10.037, 0.043, 18.661], [9.351, 2.056, 15.005], [6.888, 9.362, 14.808], [4.408, 7.32, 15.735], [1.48, 4.374, 15.794], [0.152, 3.529, 14.345], [0.403, 8.176, 12.754], [6.613, 5.225, 12.018], [1.97, 3.887, 17.543], [9.676, 6.871, 14.806], [6.473, 7.26, 15.064], [2.307, 7.12, 15.201], [5.46, 4.413, 18.047], [4.089, 5.125, 14.652], [7.375, 10.205, 18.876], [2.319, 2.286, 13.653], [6.172, 2.828, 13.722], [7.42, 0.706, 11.583]]}, "structure_after_r2SCAN": {"cell_angstrom": [10.5, 10.5, 29.0], "elements": "O O O Si O Si O Si O O O Si Si O Si O Si O O Si O O O Si Si O O O Si Si O Si O Si O Si O Si O Si O O Si O Si O O O O Si O O O O O O O O O O Si O Si O Si O O O O O Si O O O O O Hf O Hf Hf Hf Hf O O O O Hf O O Hf O O Hf O O Hf O O Hf O O O Hf O O O O Hf O Hf Hf O O O Hf O Hf O Hf O Hf O O Hf O O O O O O O O O O Hf Hf O Hf O Hf O O Hf O Lu Ga O O Lu Lu O Lu O O Ga O O O Lu O O O O Lu", "tags": "00010110010111000001011011011100011010101001101101001010110000110101000111112111221121212222221222112111212122122211121211122221211211212212211211111111111111111111", "positions_angstrom": [[5.747, 2.725, 7.69], [1.735, 3.892, 5.722], [0.318, 4.396, 7.868], [6.259, 3.009, 9.184], [6.294, 5.914, 7.55], [3.481, 3.537, 10.552], [2.337, 4.368, 9.728], [0.259, 4.372, 6.241], [9.318, 0.576, 5.46], [9.287, 6.435, 12.058], [5.131, 6.697, 5.454], [0.12, 9.527, 11.794], [0.864, 4.911, 9.296], [0.676, 2.591, 11.946], [8.843, 1.992, 6.12], [10.344, 5.91, 5.838], [7.461, 5.685, 8.652], [9.013, 8.357, 6.1], [1.593, 8.544, 7.824], [5.675, 8.676, 11.787], [6.5, 4.325, 5.499], [5.345, 8.808, 10.17], [9.155, 10.084, 12.256], [5.953, 2.95, 6.101], [1.342, 8.101, 9.368], [5.795, 0.706, 17.233], [3.918, 0.04, 8.687], [10.237, 4.233, 10.255], [10.513, 6.748, 13.08], [4.13, 8.92, 9.098], [9.634, 3.344, 5.63], [9.035, 6.769, 6.302], [1.346, 0.962, 8.492], [1.986, 1.561, 12.014], [4.768, 1.502, 14.986], [6.416, 5.857, 5.921], [0.253, 8.971, 10.223], [2.049, 9.017, 6.341], [6.703, 1.709, 9.967], [10.226, 0.905, 8.523], [7.431, 6.563, 9.98], [4.352, 7.884, 7.793], [3.193, 3.701, 6.45], [0.922, 6.527, 9.433], [7.727, 6.592, 11.57], [0.735, 9.336, 5.484], [2.843, 8.346, 9.959], [2.96, 1.984, 10.766], [9.304, 1.963, 7.689], [5.768, 0.411, 15.643], [8.743, 6.346, 7.875], [9.842, 10.011, 7.796], [1.2, 5.624, 13.067], [4.4, 3.028, 5.537], [7.26, 8.096, 12.021], [3.531, 5.275, 6.931], [4.934, 3.707, 9.871], [1.481, 2.611, 17.526], [7.236, 1.981, 5.785], [2.794, 10.474, 6.449], [9.833, 9.723, 6.196], [7.792, 6.409, 5.347], [9.932, 2.791, 10.903], [8.578, 2.849, 11.742], [3.943, 6.858, 6.557], [9.866, 1.4, 10.04], [7.516, 4.09, 8.969], [3.626, 4.144, 12.051], [2.828, 7.73, 5.744], [3.059, 2.506, 7.572], [2.815, 0.906, 7.802], [4.684, 7.645, 12.528], [3.219, 2.568, 19.603], [1.007, 7.646, 17.172], [8.693, 7.16, 17.25], [3.298, 7.469, 19.446], [1.513, 5.299, 22.73], [4.519, 3.075, 17.511], [8.488, 6.325, 19.062], [1.66, 1.196, 19.03], [3.264, 7.964, 21.626], [8.512, 5.3, 22.73], [5.751, 9.296, 15.306], [6.598, 5.312, 19.362], [8.513, 6.552, 21.147], [9.013, 4.132, 14.05], [10.262, 7.963, 21.628], [6.786, 2.277, 19.324], [8.51, 3.828, 21.342], [6.759, 2.712, 21.632], [1.511, 9.078, 21.343], [10.261, 4.152, 23.158], [8.514, 0.048, 22.736], [8.51, 1.301, 21.155], [10.229, 2.447, 19.528], [1.512, 0.047, 22.737], [6.767, 9.4, 23.158], [3.262, 4.15, 23.16], [1.49, 6.237, 15.823], [8.492, 4.751, 17.77], [8.515, 9.081, 21.339], [7.279, 0.766, 14.918], [8.468, 2.333, 15.326], [2.199, 5.37, 17.63], [6.757, 1.344, 23.109], [10.442, 5.305, 19.18], [3.26, 6.592, 23.098], [1.42, 6.761, 18.993], [6.762, 6.595, 23.1], [5.011, 5.3, 22.728], [8.581, 5.663, 15.708], [5.009, 3.826, 21.34], [10.26, 9.399, 23.161], [10.264, 1.342, 23.109], [9.7, 8.997, 17.442], [10.17, 7.816, 19.47], [4.429, 3.119, 13.856], [3.259, 1.34, 23.111], [10.305, 3.765, 17.922], [6.759, 4.154, 23.154], [4.784, 1.443, 18.838], [6.824, 7.837, 19.478], [5.906, 10.124, 12.461], [3.26, 2.709, 21.635], [1.512, 6.551, 21.145], [5.012, 6.552, 21.145], [3.264, 9.398, 23.156], [7.226, 4.02, 15.708], [10.264, 6.593, 23.102], [9.326, 9.427, 15.619], [8.886, 2.249, 17.283], [1.512, 1.3, 21.153], [3.294, 0.163, 18.661], [1.382, 0.08, 11.933], [10.26, 2.712, 21.634], [5.253, 6.784, 19.064], [5.009, 1.301, 21.153], [6.765, 7.964, 21.626], [10.532, 4.653, 16.064], [5.014, 0.047, 22.736], [5.017, 9.08, 21.342], [5.365, 6.091, 17.165], [8.546, 1.171, 18.996], [1.512, 3.827, 21.343], [3.394, 6.093, 12.968], [7.561, 3.972, 12.882], [10.683, 0.044, 18.392], [10.204, 1.85, 14.75], [7.827, 9.116, 14.268], [5.25, 7.066, 15.262], [2.573, 4.087, 15.242], [0.824, 3.433, 14.096], [0.575, 8.218, 12.687], [6.813, 5.443, 12.214], [2.896, 3.7, 17.032], [10.16, 6.753, 14.677], [7.362, 6.984, 14.799], [3.043, 6.976, 14.926], [6.402, 4.039, 17.674], [4.85, 5.056, 14.195], [8.152, 9.935, 18.334], [2.594, 2.08, 13.402], [6.265, 2.674, 13.009], [7.285, 1.027, 11.784]]}, "run_times": ["melt and quench of 2 cells with the learned potential PET-MAD, 64 runs (164 atoms): 2,304 to 6,166 s each on 4 vCPUs (AMD EPYC, Intel Xeon).", "r²SCAN relaxation, 128 runs (164 atoms): 111 to 1,505 s each on 16 vCPUs (AMD EPYC, Intel Xeon).", "HSE06 single point, 4 runs (164 atoms): 470 to 1,416 s each on 16 vCPUs (AMD EPYC, Intel Xeon)."]}